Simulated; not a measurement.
{"formula": "SiSe2", "space_group": "I-42d", "property": "refractive index and optical absorption", "method": {"name": "r²SCAN+rVV10 by independent particles, moved to HSE06's gap, without excitons, local fields, phonons or spin–orbit coupling", "program": "dft", "known_error": "In our tests on 54 crystals with direct gaps over 1.2 eV, it missed the refractive index measured below the gap by 3% on average, while Abbe numbers were about a quarter too high, and absorption near the edge was often only half the measured."}, "notes": ["The onsets share the error of HSE06's gap. In our tests on 150 semiconductors to which it gave 1 to 4 eV, HSE06 missed the measured gap by 0.3 eV on average, and was up to about 1 eV too narrow in ionic ones.", "The remaining notes are on the crystal's structure and ground state.", "The gap in r²SCAN+rVV10 is typically 20 to 30% too narrow, by our tests."], "values": {"refractive_index_at_long_wavelengths": 2.5, "electronic_permittivity": 6.24, "refractive_index_at_589_nm": 2.64, "refractive_index_at_589_nm_by_polarisation": {"across c": 2.67, "along c": 2.59}, "birefringence_at_long_wavelengths": 0.085, "birefringence_at_589_nm": 0.084, "abbe_number": 14, "onset_of_direct_absorption_at_1_per_μm_eV": 3.63, "onset_above_band_gap_eV": 0.35, "onset_of_direct_absorption_at_10_per_μm_eV": 3.96, "direct_absorption_at_589_nm_per_μm": 0, "efficiency_of_an_ideal_solar_cell_0.5_μm_thick_by_direct_absorption_percent": 0.9}, "structure": {"cell": {"a": 5.784, "c": 9.17}, "sites": [["Si", "4a", 0, 0, 0], ["Se", "8d", 0.2334, 0.25, 0.125]], "relaxed_in": "r²SCAN+rVV10", "starting_structure": "a calculated one from the Alexandria database"}, "ground_state": {"method": "r²SCAN+rVV10", "program": "dft", "energy_above_hull_meV_per_atom": 0, "magnetic_order": "none"}, "notes_on_the_results": {"notes": ["Every transition is moved up by 0.52 eV, which makes the least direct gap 3.33 eV, as in HSE06. The band gap in HSE06 is 3.28 eV, and without phonons nothing is absorbed between the two.", "The transition across r²SCAN+rVV10's least direct gap, at Γ, is forbidden or nearly so: its Kane energy 2|p|²/m is under 0.01 eV. The first transition at that point whose mean Kane energy is 1 eV or more lies 0.68 eV higher.", "Direct absorption that is under 1 per μm, but can still matter in a thick piece, begins at the least direct gap of 3.33 eV.", "Some polarisation reaches 1 per μm at 3.48 eV, and at 3.71 eV all of them do, a spread of 0.23 eV. By axis, it is first reached at 3.71 eV across c and 3.48 eV along c.", "Up to 10 eV, the mean ε₂, smoothed, has peaks of 9.1 at 5.1 eV and 14 at 6.0 eV."]}, "run_times": {"this_property": ["HSE06 single point with band energies (6 atoms, 75 k-points, bands at 6 k-points): 26 s on 16 vCPUs (AMD EPYC).", "r²SCAN+rVV10 single point with independent-particle optics, 2 runs (6 atoms, 5×5×5 k-mesh): 15 s (1 k-point for the optics, 13 empty bands) and 65 s (29 empty bands) on 4 vCPUs (AMD EPYC).", "Together these used 12 vCPU-minutes."]}}